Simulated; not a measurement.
{"formula": "InAlAs2", "space_group": "I-42d", "property": "spin–orbit splittings at the band edges", "method": {"name": "r²SCAN with spin–orbit coupling", "program": "dft", "known_error": "In our tests on 11 semiconductors with no atom heavier than tellurium, r²SCAN's split-off energies were typically 5% under the measured ones (in Carrier and Wei, arXiv:cond-mat/0403409), while its gaps are usually too narrow, and its spin splittings have had only one test against measurement (Sakano et al., arXiv:1205.3005)."}, "notes": ["The bands, and so the gap, were made self-consistent with spin–orbit coupling, with no atom moved.", "The remaining notes are on the crystal's structure and ground state.", "The gap in r²SCAN+rVV10 is typically 20 to 30% too narrow, by our tests."], "structure": {"cell": {"a": 5.871, "c": 11.693}, "sites": [["In", "4a", 0, 0, 0], ["Al", "4b", 0, 0, 0.5], ["As", "8d", 0.2761, 0.25, 0.125]], "relaxed_in": "r²SCAN+rVV10", "starting_structure": "a calculated one from the Alexandria database"}, "values": {"r²SCAN_gap_without_the_coupling_eV": 1.37, "r²SCAN_gap_with_the_coupling_eV": 1.28, "valence_top_at": "Γ", "conduction_bottom_at": "Γ", "valence_split_off_energy_eV": 0.31, "valence_spin_splitting_meV": 0, "valence_spin_splitting_coefficient_α_eV_Å": "under 0.05", "conduction_spin_splitting_meV": 0, "conduction_spin_splitting_coefficient_α_eV_Å": "under 0.05"}, "ground_state": {"method": "r²SCAN+rVV10", "program": "dft", "energy_above_hull_meV_per_atom": 0, "magnetic_order": "none"}, "notes_on_the_results": {"notes": ["Without the coupling, the valence edge at Γ has three levels within 26 meV. With it, the second pair of levels there lies 16 meV lower than the first, and the third 322 meV lower. That fits one threefold level which the crystal field has split, with a split-off energy of 313 meV, though the levels' orbitals weren't examined.", "Without the coupling, the conduction edge isn't a threefold level that lies clear of the other bands, so it gets no split-off energy.", "Spins at the valence edge: the band's two branches lie within 1 meV of each other. Near Γ they have no splitting that is linear in k, or one with a coefficient under 0.05 eV Å.", "Spins at the conduction edge: the band's two branches lie within 1 meV of each other. Near Γ they have no splitting that is linear in k, or one with a coefficient under 0.05 eV Å.", "The remaining notes are on the crystal's structure and ground state.", "An estimate puts this formula's other structure higher. It rests on a stored DFT result in the DFT code's r²SCAN, shifted by a fit to the scale of the DFT code's r²SCAN+rVV10. Only the shift depends on a structure that a learned potential relaxed."]}, "run_times": {"this_property": ["r²SCAN single point, 2 runs (8 atoms): 5 s (75 k-points) and 7 s (200 k-points) on 4 vCPUs (AMD EPYC).", "r²SCAN single point with band energies, 2 runs (8 atoms, 75 k-points): 6 s (bands at 13 k-points) and 12 s (bands at 49 k-points) on 4 vCPUs (AMD EPYC).", "r²SCAN+SOC single point with band energies (8 atoms, 75 k-points, with a search for the band edges): 32 s on 16 vCPUs (AMD EPYC).", "Together these used 11 vCPU-minutes."]}}